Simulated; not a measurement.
{"formula": "SrNiF6", "space_group": "R-3", "property": "band gap", "method": {"name": "HSE06, without phonons or spin–orbit coupling, but for the values that name the coupling", "program": "dft", "known_error": "In our tests on eight compounds of Cr, Fe, Co or Ni without moments, HSE06's gap was always wider than the measured one, by 0.5 to 2.3 eV, about as much as it lay above plain r²SCAN's."}, "notes": ["If this gap lies between the filled and the empty d levels of Ni, HSE06 may overstate it, since in pyrite it sets such levels over 1 eV farther apart than GW does (Zhang and Jiang, 2021, Front. Chem. 9, 747972).", "Coordinates of k are in the reciprocal axes of the conventional cell."], "caution": "The crystal's structure or ground state is in some doubt; see the notes after the results.", "structure": {"cell": {"a": 5.109, "c": 14.239}, "sites": [["Sr", "3a", 0, 0, 0], ["Ni", "3b", 0, 0, 0.5], ["F", "18f", -0.0615, 0.2464, 0.5724]], "relaxed_in": "r²SCAN+U (U = 2.4 eV on Ni)", "starting_structure": "a guess, made by putting other elements into a structure that a learned potential had relaxed, and scaling its cell"}, "values": {"band_gap_eV": 4.48, "gap_type": "indirect", "valence_top_at": "zone-boundary point k = (0.5, 0, 0.5)", "conduction_bottom_at": "zone-boundary point k = (0, 0.5, 1)", "least_direct_gap_eV": 4.51, "least_direct_gap_at": "zone-boundary point k = (0, 0.5, 1)", "band_gap_with_spin_orbit_eV": 4.47}, "ground_state": {"method": "r²SCAN+U", "program": "dft", "energy_above_hull_meV_per_atom": 35, "band_gap_eV": 2.78, "magnetic_order": "none"}, "notes_on_the_results": {"notes": ["The gap with spin–orbit coupling is HSE06's, less the 0.01 eV that the coupling takes from the gap in r²SCAN on this structure.", "The remaining notes are on the crystal's structure and ground state.", "The crystal's relaxation moved far from the starting structure.", "The crystal lies 35 meV per atom above another structure of this formula, a measured one (COD 1541846) in space group R-3m."]}, "run_times": {"this_property": ["HSE06 single point with band energies (8 atoms, 98 k-points, bands at 3 k-points): 23 s on 16 vCPUs (Intel Xeon).", "r²SCAN single point, 2 runs (8 atoms): 6 s (98 k-points) and 12 s (432 k-points) on 4 vCPUs (Intel Xeon).", "r²SCAN single point with band energies, 2 runs (8 atoms, 98 k-points): 8 s (bands at 29 k-points) and 12 s (bands at 91 k-points) on 4 vCPUs (Intel Xeon).", "r²SCAN+SOC single point with band energies (8 atoms, 98 k-points, with a search for the band edges over many further k-points): 8 s on 16 vCPUs (Intel Xeon).", "Together these used 11 vCPU-minutes.", "Of these, the runs added for a hybrid functional (methods run: HSE06) used 6.1 vCPU-minutes.", "Of these, the runs added for a study of the band edges with spin–orbit coupling (methods run: r²SCAN, r²SCAN+SOC) used 4.7 vCPU-minutes.", "A calculation may also rest on runs that weren't added for it."]}}